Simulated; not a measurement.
{"fragment": "CH3CCN(CH3)CH3", "formula": "C5H9N", "face": "NiAl(110)", "about": "Part of a network of reactions for the thermal atomic layer deposition of NiAl on itself. The slab was cut from the crystal at rev-vdW-DF2's lattice (a = 2.881 Å), and is 6.2 Å thick, with its lowest 50% of atoms held and Al and Ni outermost. In rev-vdW-DF2 it had the lowest surface energy of 8 endings of 5 low-index faces that aren't polar, each in its smallest cell, at chemical potentials midway between those of the film's equilibria with its two neighbouring solids. In rev-vdW-DF2's tests of this slab with Cl, CO and an adatom, a finer k-mesh than the energies' moved an energy of adsorption by up to 0.02 eV (1.2%), a wider cell (where the site was the same) by 0.01 eV (1.1%), and more held layers by 0.04 eV (2.9%), where the percentages are of those energies' mean size.", "method": "Plane-wave PAW DFT. rev-vdW-DF2 made the structures and vibrations, from starts that learned potentials proposed, and r²SCAN+rVV10, optB88-vdW and RPBE are single points on those structures. optB88-vdW is close kin to rev-vdW-DF2, so their agreement shows little, and RPBE has no dispersion, so it binds large fragments too weakly. A star marks what is adsorbed. Each fragment is alone in its cell on a clean face, where a film that grows is crowded and rough. Energies are electronic, with no zero-point energy unless they say so. The slab is Al32Ni32, with its lowest 32 atoms held, in a cell of 0.94 nm² by 22.5 Å, with a dipole correction. Its k-mesh is 2×2 shifted for structures and 3×3 for energies, which are extrapolated from a Gaussian smearing of 0.2 eV. Each energy had a search for lower electronic states. rev-vdW-DF2's also tested for a magnet, and the other methods have spin only where it found one. Free molecules and solids were relaxed in rev-vdW-DF2 too, in cells and meshes of their own, and each method has one cutoff for them and the slab. Atoms count as bonded within 1.22 times the sum of their covalent radii plus 0.1 Å, and hollows of different stacking aren't told apart. Wavenumbers are with the slab held still, so by the reduced mass the stretch of a bond to one of its atoms is too low, by up to about half where that atom is much the lighter.", "search": "The learned potential PET-MAD relaxed 112 starts, which were made by docking it at random sites. It then tried 96 changes to the lowest. Another learned potential relaxed 144 more starts. DFT relaxed 5 of the proposed structures.", "known_errors": ["Against 9 binding energies of H, O and small molecules on Ru, Rh and Ir, derived from measurements, the mean absolute error was 0.33 eV (29% of the mean size) in rev-vdW-DF2, 0.49 (43%) in r²SCAN+rVV10, 0.33 (29%) in optB88-vdW and 0.29 (25%) in RPBE. In rev-vdW-DF2, all of them were too strong. RPBE's error is mostly that of NH₃ and two alkanes, which it binds too weakly or not at all. In rev-vdW-DF2, 7 differences between them of over 0.2 eV (0.61 on average) were 25% off, and 100% had the right sign. So rev-vdW-DF2 missed our pass mark (0.2 eV and 25%, with differences under 50% off and 85% right in sign). Trends between faces are barely tested. No measured case had a halogen, a precursor or a large ligand, or was on Mo or a compound.", "A random 75 early fragments were searched again, about three times as hard and from another seed. In rev-vdW-DF2 that found a state over 0.1 eV lower (3% of a mean formation energy) in 6 of them, by at most 0.8 eV. The larger ones among them had had about 50 to 65 starts on PET-MAD, where later ones have 112."], "adsorption_energy_eV": {"reaction": "CH3CCN(CH3)CH3(g) → CH3CCN(CH3)CH3*", "rev-vdW-DF2": -2.26, "r²SCAN+rVV10": -2.55, "optB88-vdW": -2.24, "RPBE": -0.76, "range": "1.79 eV, 92% of their mean size (0.31 eV without RPBE)", "signs": "agree"}, "formation_energy_eV": {"reaction": "5 CH4(g) + NH3(g) → CH3CCN(CH3)CH3* + 7 H2(g)", "rev-vdW-DF2": 4.93, "r²SCAN+rVV10": 5.44, "optB88-vdW": 4.88, "RPBE": 7.06, "range": "2.18 eV, 39% of their mean size (0.56 eV without RPBE)", "signs": "agree"}, "desorption": {"about": "Whole, by detailed balance with an ideal gas, assuming that every collision sticks with no barrier, on 15 sites a nm². It may react sooner. The adsorbate's atoms vibrate harmonically on a rigid slab, with imaginary modes and those under 50 cm⁻¹ raised to that, which understates the entropy of what is loosely bound.", "°C": [200, 300, 400], "rev-vdW-DF2_zero_point_change_on_adsorbing_eV": 0.03, "free_energy_of_adsorption_at_10_Pa_eV": {"rev-vdW-DF2": [-0.71, -0.39, -0.07], "r²SCAN+rVV10": [-1.0, -0.68, -0.36], "optB88-vdW": [-0.69, -0.37, -0.05]}, "log10_rate_constant_per_s": {"rev-vdW-DF2": [-3.6, 0.5, 3.3], "r²SCAN+rVV10": [-6.7, -2.1, 1.1], "optB88-vdW": [-3.4, 0.6, 3.5], "range": [3.3, 2.7, 2.4]}, "unbound_at_this_structure_or_too_weakly_bound_for_a_rate_in": ["RPBE"]}, "in_rev-vdW-DF2": {"bonded": "C to 1 Al and 1 Ni; C to 1 Al and 2 Ni; N to 1 Al", "bonds_to_the_slab_Å": {"C5–Al(s)": [2.01], "C5–Ni(s)": [2.13], "C6–Ni(s)": [1.99, 2.12], "C6–Al(s)": [2.22], "N7–Al(s)": [2.09]}, "own_bonds_Å": {"C1–C5": 1.51, "C5–C6": 1.39, "C6–N7": 1.5, "N7–C8": 1.48, "N7–C12": 1.48}, "bader_charge_e": -1.35, "bader_charges_e": {"C1": 0.02, "C5": -0.68, "C6": -0.27, "N7": -1.11, "C8": 0.3, "C12": 0.29}, "work_function_eV": {"clean": 4.89, "with_it": 3.81}, "d_band_centre_of_the_bonded_atoms_when_clean_eV": -1.53, "largest_move_of_a_slab_atom_Å": 0.18, "wavenumbers_cm-1": "92 104 123 135 149 197 226 248 263 282 308 353 407 445 525 651 757 893 946 965 1002 1047 1072 1135 1145 1202 1337 1367 1370 1397 1414 1421 1424 1439 1441 1455 2911 2913 2923 2968 2984 2985 2997 3006 3015", "poses_and_their_eV_above_it_on_the_structures_mesh": [["C to 1 Al and 1 Ni; C to 1 Al and 2 Ni; N to 1 Al", 0.0], ["C to 1 Al and 2 Ni (×2)", 0.14], ["C to 2 Ni; C to 2 Al and 1 Ni; N to 1 Al", 0.23]], "structure_Å": "C1 0.00 0.00 2.88; H2 -0.59 0.93 2.78; H3 -0.47 -0.60 3.67; H4 1.01 0.28 3.22; C5 -0.01 -0.77 1.57; C6 0.60 -1.99 1.31; N7 1.64 -2.69 2.14; C8 1.11 -3.80 2.95; H9 1.93 -4.47 3.24; H10 0.61 -3.41 3.85; H11 0.37 -4.36 2.37; C12 2.55 -1.87 2.96; H13 3.47 -2.45 3.14; H14 2.81 -0.95 2.43; H15 2.09 -1.61 3.93; Al(s) -1.32 -0.51 0.08; Ni(s) 1.34 -0.56 -0.07; Al(s) 2.19 -3.03 0.15; Ni(s) -0.35 -3.03 -0.10"}, "run_times": ["a search for a fragment's poses with the learned potential PET-MAD (79 atoms): 501 s on 16 vCPUs (AMD EPYC).", "relaxations with a learned potential, and not DFT (79 atoms): 25 s on one shared H100.", "rev-vdW-DF2 relaxation of a slab, 6 runs (64 to 79 atoms): 23 to 131 s each on 16 vCPUs (AMD EPYC).", "rev-vdW-DF2 single point on a slab, with a search for lower electronic states, 3 runs (64 to 79 atoms): 11 to 214 s each on 16 vCPUs (AMD EPYC).", "r²SCAN+rVV10 single point on a slab, with a search for lower electronic states, 2 runs (64 to 79 atoms): 71 to 153 s each on 16 vCPUs (AMD EPYC).", "optB88-vdW single point on a slab, with a search for lower electronic states, 2 runs (64 to 79 atoms): 18 to 49 s each on 16 vCPUs (AMD EPYC).", "RPBE single point on a slab, with a search for lower electronic states, 2 runs (64 to 79 atoms): 17 to 34 s each on 16 vCPUs (AMD EPYC).", "rev-vdW-DF2 force constants of an adsorbate by finite differences in the DFT code, 3 runs (79 atoms): 312 to 409 s each on 16 vCPUs (AMD EPYC)."]}